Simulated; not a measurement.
{"formula": "C12H16S2", "space_group": "Pc", "property": "electric field gradients and quadrupole couplings", "method": {"name": "r²SCAN+rVV10", "program": "dft", "known_error": "In our tests on 74 crystals, 83 quadrupole couplings of various elements lay typically 10% from the measured ones, and within 25% four times in five, though small ones can be far off."}, "notes": ["The gradients are for atoms at rest. Vzz is the tensor's principal value of largest size. A coupling is the size of eQVzz/h, for the isotope's tabulated quadrupole moment Q (Stone, IAEA, INDC(NDS)-0833, 2021). A site's number counts its element's sites in the structure's order.", "Our tests had no ²H. Where water or a CH₃, NH₃ or NH₄ group turns, a measured coupling is an average, and can be far smaller.", "The remaining notes are on the crystal's structure and ground state.", "In a crystal of molecules, the gap in r²SCAN+rVV10 was typically 35 to 45% narrower than by G₀W₀ in our tests."], "caution": "Some of these results are doubtful; see the notes after them.", "structure": {"cell": {"a": 4.368, "b": 13.383, "c": 9.563, "beta": 95.13}, "sites": [["C", "2a", 0, 0.0123, 0], ["C", "2a", 0.0335, 0.152, 0.1827], ["C", "2a", 0.078, 0.2976, 0.356], ["C", "2a", 0.2073, 0.0735, 0.1063], ["C", "2a", 0.2472, 0.2168, 0.2787], ["C", "2a", 0.3527, 0.2884, 0.7721], ["C", "2a", 0.3968, 0.4301, 0.941], ["C", "2a", 0.5724, 0.35, 0.8693], ["C", "2a", 0.7182, 0.1249, 0.7977], ["C", "2a", 0.7949, 0.4269, 0.176], ["C", "2a", 0.8475, 0.0722, 0.888], ["C", "2a", 0.9202, 0.3693, 0.261], ["H", "2a", 0.1384, 0.0452, 0.4538], ["H", "2a", 0.2437, 0.3384, 0.4279], ["H", "2a", 0.1845, 0.2484, 0.8287], ["H", "2a", 0.2298, 0.3352, 0.6918], ["H", "2a", 0.2203, 0.3986, 1.002], ["H", "2a", 0.2869, 0.4826, 0.8645], ["H", "2a", 0.3224, 0.0215, 0.1822], ["H", "2a", 0.3776, 0.1703, 0.3573], ["H", "2a", 0.386, 0.1095, 0.0507], ["H", "2a", 0.4155, 0.2533, 0.2175], ["H", "2a", 0.6913, 0.3012, 0.9483], ["H", "2a", 0.7464, 0.3847, 0.8101], ["H", "2a", 0.8277, 0.0277, 0.5553], ["H", "2a", 0.8633, 0.1155, 0.2431], ["H", "2a", 0.9037, 0.1999, 0.1056], ["H", "2a", 0.9153, 0.2629, 0.4225], ["S", "2a", 0.5478, 0.1965, 0.6702], ["S", "2a", 0.6419, 0.4903, 0.5588]], "relaxed_in": "r²SCAN+rVV10", "starting_structure": "a measured one from the Crystallography Open Database"}, "values": {"sites": {"C1": {"Vzz_1e21_V_per_m2": 1.35, "asymmetry": 0.3}, "C2": {"Vzz_1e21_V_per_m2": -0.4, "asymmetry": 0.58}, "C3": {"Vzz_1e21_V_per_m2": 1.31, "asymmetry": 0.3}, "C4": {"Vzz_1e21_V_per_m2": 0.98, "asymmetry": 0.7}, "C5": {"Vzz_1e21_V_per_m2": 0.94, "asymmetry": 0.62}, "C6": {"Vzz_1e21_V_per_m2": 2.94, "asymmetry": 0.26}, "C7": {"Vzz_1e21_V_per_m2": 2.98, "asymmetry": 0.23}, "C8": {"Vzz_1e21_V_per_m2": -0.91, "asymmetry": 0.94}, "C9": {"Vzz_1e21_V_per_m2": 0.79, "asymmetry": 0.9}, "C10": {"Vzz_1e21_V_per_m2": -0.84, "asymmetry": 0.91}, "C11": {"Vzz_1e21_V_per_m2": 2.55, "asymmetry": 0.82}, "C12": {"Vzz_1e21_V_per_m2": 2.56, "asymmetry": 0.77}, "H1": {"Vzz_1e21_V_per_m2": 2.74, "asymmetry": 0.03, "isotope": "2H", "quadrupole_coupling_size_MHz": 0.19, "highest_NQR_line_MHz": 0.144}, "H2": {"Vzz_1e21_V_per_m2": 2.71, "asymmetry": 0.03, "isotope": "2H", "quadrupole_coupling_size_MHz": 0.187, "highest_NQR_line_MHz": 0.142}, "H3": {"Vzz_1e21_V_per_m2": 2.69, "asymmetry": 0.03, "isotope": "2H", "quadrupole_coupling_size_MHz": 0.186, "highest_NQR_line_MHz": 0.141}, "H4": {"Vzz_1e21_V_per_m2": 2.7, "asymmetry": 0.06, "isotope": "2H", "quadrupole_coupling_size_MHz": 0.187, "highest_NQR_line_MHz": 0.143}, "H5": {"Vzz_1e21_V_per_m2": 2.7, "asymmetry": 0.03, "isotope": "2H", "quadrupole_coupling_size_MHz": 0.186, "highest_NQR_line_MHz": 0.141}, "H6": {"Vzz_1e21_V_per_m2": 2.66, "asymmetry": 0.06, "isotope": "2H", "quadrupole_coupling_size_MHz": 0.184, "highest_NQR_line_MHz": 0.141}, "H7": {"Vzz_1e21_V_per_m2": 2.69, "asymmetry": 0.03, "isotope": "2H", "quadrupole_coupling_size_MHz": 0.186, "highest_NQR_line_MHz": 0.141}, "H8": {"Vzz_1e21_V_per_m2": 2.72, "asymmetry": 0.02, "isotope": "2H", "quadrupole_coupling_size_MHz": 0.188, "highest_NQR_line_MHz": 0.142}, "H9": {"Vzz_1e21_V_per_m2": 2.7, "asymmetry": 0.02, "isotope": "2H", "quadrupole_coupling_size_MHz": 0.187, "highest_NQR_line_MHz": 0.141}, "H10": {"Vzz_1e21_V_per_m2": 2.7, "asymmetry": 0.02, "isotope": "2H", "quadrupole_coupling_size_MHz": 0.187, "highest_NQR_line_MHz": 0.141}, "H11": {"Vzz_1e21_V_per_m2": 2.72, "asymmetry": 0.02, "isotope": "2H", "quadrupole_coupling_size_MHz": 0.188, "highest_NQR_line_MHz": 0.142}, "H12": {"Vzz_1e21_V_per_m2": 2.76, "asymmetry": 0.02, "isotope": "2H", "quadrupole_coupling_size_MHz": 0.191, "highest_NQR_line_MHz": 0.144}, "H13": {"Vzz_1e21_V_per_m2": 2.7, "asymmetry": 0.02, "isotope": "2H", "quadrupole_coupling_size_MHz": 0.187, "highest_NQR_line_MHz": 0.141}, "H14": {"Vzz_1e21_V_per_m2": 2.7, "asymmetry": 0.02, "isotope": "2H", "quadrupole_coupling_size_MHz": 0.187, "highest_NQR_line_MHz": 0.141}, "H15": {"Vzz_1e21_V_per_m2": 2.72, "asymmetry": 0.02, "isotope": "2H", "quadrupole_coupling_size_MHz": 0.188, "highest_NQR_line_MHz": 0.142}, "H16": {"Vzz_1e21_V_per_m2": 2.66, "asymmetry": 0.03, "isotope": "2H", "quadrupole_coupling_size_MHz": 0.184, "highest_NQR_line_MHz": 0.139}, "S1": {"Vzz_1e21_V_per_m2": -25.1, "asymmetry": 0.74, "Vzz_axis": "at 90° to its shortest bond (to C)", "isotope": "33S", "quadrupole_coupling_size_MHz": 42.1, "highest_NQR_line_MHz": 22.9}, "S2": {"Vzz_1e21_V_per_m2": -25.2, "asymmetry": 0.74, "Vzz_axis": "at 89° to its shortest bond (to C)", "isotope": "33S", "quadrupole_coupling_size_MHz": 42.2, "highest_NQR_line_MHz": 23.0}}}, "ground_state": {"method": "r²SCAN+rVV10", "program": "dft", "energy_above_hull_meV_per_atom": 213, "magnetic_order": "none"}, "notes_on_the_results": {"notes": ["By Löwdin's projections, S1's p orbital along the axis of Vzz holds 1.82 electrons, and the two across it 1.13 each on average; S2's p orbital along the axis of Vzz holds 1.82 electrons, and the two across it 1.13 each on average. These counts move charge from anions to cations, so they compare only between sites with like neighbours, and to about 0.03 electron. In our tests such counts followed large changes of a gradient, but not always those of about 10%.", "Where the asymmetry is near 1, Vzz's sign and axis say little.", "The remaining notes are on the crystal's structure and ground state.", "Its volume ends 6% smaller than in the measured structure from which it began. The calculation leaves out thermal and zero-point expansion."]}, "run_times": {"this_property": ["r²SCAN+rVV10 single point with electric field gradients (60 atoms, 72 k-points): 24 s on 16 vCPUs (AMD EPYC).", "r²SCAN+rVV10 single point (60 atoms, 72 k-points): 32 s on 16 vCPUs (AMD EPYC).", "Together these used 15 vCPU-minutes."]}}